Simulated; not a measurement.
{"formula": "Sr2Rh2Cu", "space_group": "Immm", "property": "relaxed structure and formation energy", "method": {"name": "r²SCAN", "program": "dft", "known_error": "On alloys and other crystals with few anions or none in our tests, it missed measured formation enthalpies by 0.05 eV per atom and volumes by 1.5% on average. Its competing phases and elements may have used one too. Put on one zero, their energies agreed within 0.13 meV per atom in nine of ten, but about one magnetic run in fifty ended in another state."}, "notes": ["A learned potential took the relaxation's first steps, and DFT finished it. No distortion of lower symmetry was looked for, except any that an order of spins or orbitals brings, so the crystal may be unstable against one.", "The hull is built from a list of measured and predicted phases of these elements, in the same method. Most of those were relaxed by a learned potential and then loosely by DFT, which in a few left the potential's cell as it was.", "In our tests the cohesive energies of 22 transition metals missed by 0.4 eV per atom on average, and a compound carries its elements' errors in proportion.", "The states at the Fermi level are averaged over about 0.1 eV.", "The formation energy is relative to fcc Sr (ferromagnetic in r²SCAN, unlike the real metal; the moments lower that metal by about 8 meV per Sr atom), fcc Rh and fcc Cu.", "Our list of phases has no other structure of this formula, so none was compared.", "The calculation leaves out spin–orbit coupling, which is strong on Rh, and can change or remove the moments, and with them the order and any gap.", "r²SCAN can give a metal moments that are too large, or that the real one lacks, and can choose the wrong order."], "values": {"formation_energy_eV_per_atom": -0.216, "energy_above_hull_meV_per_atom": 20, "cohesive_energy_eV_per_atom": 3.89, "band_gap_eV": 0.0, "states_at_fermi_level_per_eV_per_atom": 0.43, "unenhanced_sommerfeld_coefficient_mJ_per_K2_per_mol_of_atoms": 1.02, "density_g_per_cm3": 6.66, "volume_Å3_per_atom": 22.16, "magnetic_order": "antiferromagnetic", "kind_of_order_is_decided_in_this_method": true, "net_moment_μB_per_formula_unit": 0.0, "dimensions_of_bonding": 3, "is_polar": false, "nearest_neighbours_Å": {"Rh–Cu": 2.6, "Rh–Rh": 2.6, "Sr–Rh": 3.16}, "neighbours": {"Sr": "6 Rh (4 at 3.16 and 2 at 3.18 Å), 4 Cu (2 at 3.21 and 2 at 3.64 Å) and 5 Sr (4 at 3.61 and 1 at 3.65 Å)", "Rh": "2 Rh at 2.60 and 2.67 Å, 2 Cu at 2.60 Å and 6 Sr (4 at 3.16 and 2 at 3.18 Å)", "Cu": "4 Rh at 2.60 Å and 8 Sr (4 at 3.21 and 4 at 3.64 Å) [icosahedron]"}, "lowest_mixture_of_other_formulas": [{"formula": "Sr2Rh3Cu", "space_group": "R-3m", "share_of_atoms": 0.6, "formation_energy_eV_per_atom": -0.248, "structure_is_from": "Alexandria"}, {"formula": "Sr2RhCu", "space_group": "R3m", "share_of_atoms": 0.4, "formation_energy_eV_per_atom": -0.218, "structure_is_from": "OQMD"}], "energy_above_that_mixture_meV_per_atom": 20}, "structure": {"cell": {"a": 4.464, "b": 5.271, "c": 9.416}, "sites": [["Sr", "4i", 0, 0, 0.306], ["Rh", "4g", 0, 0.2536, 0], ["Cu", "2b", 0, 0.5, 0.5]], "relaxed_in": "r²SCAN", "before_relaxation": {"source": "a calculated one from the Alexandria database", "space_group": "Immm", "cell": {"a": 4.437, "b": 5.436, "c": 9.391}, "sites": [["Sr", "4i", 0, 0, 0.3042], ["Rh", "4g", 0, 0.2524, 0], ["Cu", "2b", 0, 0.5, 0.5]]}}, "notes_on_the_results": {"notes": ["The relaxed crystal is itself among the listed phases, one from Alexandria."]}, "run_times": {"relaxation_and_ground_state": ["The learned potential PET-MAD, first guess at the structure, which DFT may not use (5 atoms): 13 s on 4 vCPUs (AMD EPYC).", "r²SCAN single point, 8 runs: from 8 s (5 atoms, 300 k-points, light settings) to 33 s (5 atoms, 784 k-points, spin-polarised) on 4 vCPUs (AMD EPYC), summing to 2.4 min.", "r²SCAN single point, 3 runs (10 atoms, spin-polarised): from 7 s (192 k-points, light settings) to 29 s (480 k-points) on 16 vCPUs (AMD EPYC), summing to 48 s.", "r²SCAN relaxation, 2 runs (spin-polarised): 14 s (5 atoms, 432 k-points, 6 steps) and 46 s (10 atoms, 480 k-points, 4 steps) on 16 vCPUs (AMD EPYC).", "r²SCAN single point, 2 runs (spin-polarised, light settings): 32 s (10 atoms, 150 k-points) and 64 s (5 atoms, 300 k-points) on 4 vCPUs (AMD EPYC).", "r²SCAN single point, 5 runs (10 atoms, 192 k-points, spin-polarised, light settings): 13 to 26 s each on 16 vCPUs (AMD EPYC), summing to 1.8 min.", "r²SCAN single point with band energies (10 atoms, 480 k-points, bands at 264 k-points, spin-polarised): 67 s on 16 vCPUs (AMD EPYC).", "Together these used 92 vCPU-minutes."]}}